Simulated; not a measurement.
{"formula": "La5Se5S2", "space_group": "C2/m", "property": "plasma frequency and Fermi velocity", "method": {"name": "r²SCAN+rVV10", "program": "The DFT code and BoltzTraP2 26.3.1", "known_error": "In our tests on 28 metals, its plasma frequencies missed the measured ones by 13% in the median and were mostly too high, most of all in the magnets Fe and FeSn, at 1.7 and 2.6 times the measured."}, "notes": ["BoltzTraP2 interpolated the bands from 482 irreducible k-points. The sums over the Fermi surface are at 300 K, without spin–orbit coupling. The plasma frequency is Drude's, unscreened. All electrons are taken to have one mean free path λ, which isn't calculated. Correlations that make electrons heavier are left out."], "structure": {"cell": {"a": 14.042, "b": 4.177, "c": 12.331, "beta": 106.31}, "sites": [["La", "2a", 0, 0, 0], ["La", "4i", 0.1103, 0, 0.4141], ["La", "4i", 0.3104, 0, 0.194], ["Se", "2d", 0, 0.5, 0.5], ["Se", "4i", 0.2584, 0, 0.6492], ["Se", "4i", 0.3389, 0, 0.9482], ["S", "4i", 0.044, 0, 0.7887]], "relaxed_in": "r²SCAN+rVV10", "starting_structure": "a calculated one from the Alexandria database"}, "values": {"plasma_frequency_eV": 1.77, "rms_fermi_velocity_1e5_m_per_s": 4.67, "resistivity_times_mean_free_path_1e-16_ohm_m2": 74.7, "lowest_plasma_frequency_eV": 0.92, "highest_plasma_frequency_eV": 2.59, "resistivity_times_mean_free_path_along_best_axis_1e-16_ohm_m2": 36.4, "resistivity_times_mean_free_path_along_worst_axis_1e-16_ohm_m2": 234}, "ground_state": {"method": "r²SCAN+rVV10", "program": "dft", "energy_above_hull_meV_per_atom": 29, "magnetic_order": "none"}, "notes_on_the_results": {"notes": ["The plasma frequency is 2.59 eV along b, 1.37 at 15° from a and 0.92 at 15° from the normal to the ab plane, with a root mean square of 1.77. On their own k-mesh, these sums have 0.16 states per eV and atom at the Fermi level.", "The resistivity times λ is 36.4 × 10⁻¹⁶ Ω m² along b, 118 at 13° from a and 234 at 13° from the normal to the ab plane, with a harmonic mean of 74.7."]}, "run_times": {"this_property": ["r²SCAN+rVV10 single point with band energies, 5 runs (12 atoms, 150 k-points): from 15 s (bands at 64 k-points) to 49 s (bands at 320 k-points) on 16 vCPUs (AMD EPYC), summing to 3.0 min.", "BoltzTraP2, band interpolation and Boltzmann transport, 3 runs (12 atoms, 3 bands): from 2 s (64 irreducible k-points) to 3 s (482 irreducible k-points) on 4 vCPUs (AMD EPYC), summing to 8 s.", "Together these used 48 vCPU-minutes."]}}